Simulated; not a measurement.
{"formula": "La3Pt7Au2", "space_group": "R-3m", "property": "Bader charges", "method": {"name": "r²SCAN, with Bader's analysis of the density", "program": "our DFT code", "known_error": "In our tests on over 100 crystals, our DFT code's and VASP's mean charges of an element differed by 0.01 e in the median, and by about 0.3 e at most, in perchlorates, where our DFT code's match a calculation with all the electrons."}, "notes": ["Sites are numbered by element in the order of the structure's list, and are given only where an element's atoms differ by 0.05 e or more.", "A Bader charge is not an oxidation state: in a salt it's usually smaller, and in an alloy it also counts how the atoms share the space.", "Our own script averages the atoms' charges, and gives any maximum of the density on a bond between two like atoms of a non-metal or metalloid to those atoms.", "Electrons between the atoms, as in an electride, count as an atom's unless the density has a maximum there.", "The values leave out spin–orbit coupling."], "values": {"mean_charges_e": {"La": 1.65, "Pt": -0.6, "Au": -0.37}, "charges_of_unlike_sites_e": {"La1": 1.75, "La2": 1.61}, "mean_basin_volumes_Å3": {"La": 20.0, "Pt": 19.8, "Au": 19.3}}, "structure": {"cell": {"a": 5.522, "c": 26.955}, "sites": [["La", "3a", 0, 0, 0], ["La", "6c", 0, 0, 0.1395], ["Pt", "3b", 0, 0, 0.5], ["Pt", "18h", 0.1651, 0.8349, 0.248], ["Au", "6c", 0, 0, 0.3333]], "relaxed_in": "r²SCAN", "starting_structure": "a calculated one from the Alexandria database"}, "ground_state": {"method": "r²SCAN", "program": "our DFT code", "energy_above_hull_meV_per_atom": 31, "magnetic_order": "none"}, "run_times": {"this_property": ["Our DFT code, r²SCAN single point with Bader charges (12 atoms, 392 k-points): 36 s on 4 vCPUs (AMD EPYC)."]}}